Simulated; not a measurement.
{"material": "amorphous SiO₂/largely crystalline HfO₂ with an oxide layer of 75% W and 25% Y", "family": "dipole layers between amorphous silica and largely crystalline hafnia", "design": {"dopant": "Y", "codopant": "W", "share": 75}, "added_cations_1e14_per_cm2": {"W": 5.44, "Y": 1.81}, "method": "Learned potentials made this structure. NEP89 quenched the two films, and PET-MAD relaxed them, and then, with every mass set to 25 u, melted the middle of the stack at 5000 K, held it at 3200 K for 4.5 ps, cooled it to 1400 K in 9 ps and then to 100 K, and relaxed it. r²SCAN at 500 eV (PAW, Γ point, dipole correction) then relaxed it for up to 12 steps, towards 0.12 eV/Å. Atoms tagged 0 stayed where the potentials put them, and those tagged 2 moved as one body. The undoped stacks' and crystalline oxides' values were calculated beforehand in the DFT code, with the same PAW files. A threshold shift is the vacuum step of a blank, which is the same stack with a layer of HfO₂, less this stack's.", "check_against_measurements": "This method missed its check: for six elements, differences between mean shifts were 0.32 V off, where 0.25 was allowed and predicting no change gives 0.44. That supports a large change's direction, and not its size. The other quantities are unchecked. No measured shift was compared for W. Measured with Y alone, in other stacks: −0.14 V for 0.1 nm of its oxide, and −0.22 V for 0.7 nm (Zheng et al., IEEE Transactions on Electron Devices, 2022).", "limits": "There is no silicon channel, gate metal or fixed charge, and the layer was put at the interface by hand. The potentials have no explicit long-range electrostatics. PET-MAD's energies favour large dipoles more than r²SCAN's do, so it probably exaggerates differences between layers. The slab's free faces can set its gap. The melt's height is fixed by an assumed volume for each oxide, which the added thickness mostly repeats.", "note": "This is one small glass. Its step scatters from glass to glass by 0.6 to 1.2 V, depending on the layer, so only the mean of many is a prediction. A state's shares are as the DFT code divides it among the atoms, and another division would give other shares.", "zero_of_the_shifts": "The blank only adds HfO₂ to HfO₂, which should shift nothing, yet its vacuum step lies 0.26 ± 0.05 V from that of the stack with no layer, for an unknown cause. So the zero of these shifts is unsure by about that much, and those from the blank were mostly more negative than the measured ones. This layer's mean shift is negative from the blank and positive from the stack with no layer, so the calculation doesn't show which way it moves a threshold.", "threshold_shift_of_all_cells_V": {"mean": -0.235, "standard_error": 0.076, "cells": 127, "mean_from_the_stack_with_no_layer": 0.027}, "r2SCAN": {"vacuum_step_hafnia_less_silica_eV": -0.369, "slab_gap_eV": 2.837, "highest_filled_state_shares": {"O": 0.95, "Si": 0.0, "Hf": 0.05, "W": 0.0, "Y": 0.0}, "lowest_empty_state_shares": {"O": 0.39, "Si": 0.03, "Hf": 0.0, "W": 0.55, "Y": 0.03}, "threshold_shift_V": -1.408, "largest_force_left_eV_per_angstrom": 0.099, "dopants": {"W": {"effective_coordination_number": 4.22, "oxygen_bond_angstrom": 1.806, "share_of_its_oxygens_on_Si": 0.27, "share_of_its_oxygens_on_Hf": 0.5}, "Y": {"effective_coordination_number": 5.25, "oxygen_bond_angstrom": 2.229, "share_of_its_oxygens_on_Si": 0.27, "share_of_its_oxygens_on_Hf": 0.36}}, "Si_O_Si_bridges": 42, "oxygens_on_one_Si": 13, "O_O_bonds": 0}, "structure_from_the_learned_potentials": {"cell_angstrom": [10.5, 10.5, 31.0], "elements": "O O Si O Si Si Si O O O O Si O O O O O O O Si O Si O Si O Si Si O O Si O Si O O O O O Si O O Si O Si Si O O Si O O O O Si Si O O O Si O Si O O O O O O O O Si O Si Si O O O O O Hf O O Hf Hf Hf O O Hf O O O O O Hf O O Hf Hf Hf Hf O O O O O Hf O Hf O O O Hf O O O O O O O Hf Hf Hf Hf Hf O Hf Hf O O O O O O Hf O O Hf O O O Hf O O Hf O O O W O O O W W O O O O O W Y O O O O O W O O O Y O W O O O O", "tags": "10101110010010010110101010010010010000111011101000000100111001110110001011212111111121122221121212111121122121122222111111212111111121111221111111111111111111111111111111111", "positions_angstrom": [[3.57, 1.564, 10.253], [4.858, 1.587, 7.795], [5.026, 6.892, 9.696], [4.294, 5.002, 6.873], [0.305, 3.538, 11.633], [3.193, 2.307, 11.663], [4.325, 5.263, 12.248], [9.667, 4.363, 6.278], [8.791, 8.791, 8.421], [3.9, 3.697, 12.033], [9.619, 6.216, 7.941], [8.195, 3.984, 6.898], [4.326, 5.924, 10.774], [8.882, 0.385, 5.326], [7.023, 5.058, 6.542], [9.948, 2.98, 10.403], [2.601, 3.229, 6.062], [3.501, 1.191, 12.797], [7.47, 2.403, 10.681], [2.325, 1.642, 6.162], [5.819, 5.146, 12.898], [7.65, 1.052, 6.172], [1.748, 9.824, 12.012], [9.894, 7.629, 8.677], [4.366, 9.285, 12.135], [5.708, 5.776, 7.13], [1.197, 8.036, 6.402], [9.058, 6.522, 12.678], [0.794, 8.129, 7.999], [0.125, 5.529, 6.847], [5.91, 7.984, 10.525], [8.999, 10.402, 8.427], [2.305, 1.253, 7.766], [3.414, 6.186, 13.216], [0.942, 1.291, 5.42], [7.701, 0.554, 7.724], [5.988, 5.991, 8.718], [3.509, 1.893, 8.672], [6.568, 10.443, 11.092], [6.734, 8.663, 13.092], [6.474, 4.427, 14.191], [0.524, 9.231, 5.549], [5.932, 9.087, 11.743], [3.123, 10.099, 12.758], [9.975, 3.371, 13.08], [8.339, 3.732, 8.495], [6.458, 8.86, 14.811], [3.242, 3.494, 8.682], [4.696, 9.592, 7.238], [5.389, 7.23, 6.468], [7.774, 2.646, 6.119], [4.857, 0.524, 6.537], [4.173, 8.086, 7.146], [8.388, 5.028, 10.713], [3.883, 7.493, 8.64], [3.593, 0.827, 5.553], [8.454, 3.534, 10.063], [5.316, 3.924, 15.266], [9.566, 6.015, 11.237], [1.544, 5.079, 7.507], [6.196, 0.616, 5.639], [8.715, 0.683, 12.466], [5.218, 7.785, 14.901], [9.898, 7.312, 10.298], [0.556, 6.672, 5.781], [9.013, 0.334, 9.979], [0.442, 5.146, 11.449], [10.387, 0.167, 5.906], [2.803, 8.039, 6.285], [2.924, 4.26, 7.277], [7.907, 0.868, 11.109], [10.269, 0.291, 7.517], [5.028, 2.817, 22.394], [8.492, 1.107, 22.886], [6.116, 4.548, 23.85], [6.78, 1.885, 16.656], [1.841, 6.294, 24.827], [1.099, 4.605, 21.735], [0.448, 0.823, 14.251], [1.46, 6.37, 21.036], [3.29, 8.441, 18.882], [2.998, 1.263, 19.122], [7.067, 0.235, 19.112], [8.511, 7.97, 22.908], [9.526, 1.046, 24.605], [7.474, 2.625, 21.166], [2.4, 1.828, 17.228], [6.114, 1.048, 23.857], [8.312, 2.796, 24.951], [3.17, 8.046, 24.788], [7.004, 6.3, 23.232], [0.867, 10.333, 16.716], [3.036, 8.178, 20.948], [1.841, 9.792, 24.83], [4.097, 8.053, 22.929], [7.004, 2.797, 23.232], [1.173, 2.683, 21.468], [8.31, 6.29, 24.947], [5.053, 6.32, 22.446], [7.887, 7.971, 18.997], [8.881, 4.274, 18.59], [0.443, 8.027, 21.668], [9.528, 4.546, 24.592], [0.096, 8.016, 17.783], [2.838, 0.017, 16.275], [3.166, 1.044, 24.778], [0.089, 2.788, 23.888], [1.765, 3.239, 14.672], [7.004, 9.798, 23.235], [8.5, 4.482, 22.812], [2.6, 6.375, 22.918], [8.309, 9.792, 24.958], [0.088, 6.294, 23.891], [0.088, 9.792, 23.9], [6.113, 8.048, 23.859], [0.801, 4.541, 25.664], [4.149, 4.583, 22.995], [4.112, 1.057, 22.954], [8.449, 4.558, 20.537], [8.704, 1.013, 20.743], [3.36, 7.449, 14.777], [1.702, 2.768, 19.535], [9.526, 8.046, 24.6], [1.233, 6.393, 17.202], [3.168, 4.548, 24.776], [2.756, 8.305, 16.749], [2.864, 1.03, 21.166], [2.554, 9.77, 22.98], [4.226, 4.785, 18.016], [4.71, 2.342, 19.318], [10.39, 3.11, 18.36], [5.035, 9.818, 22.38], [0.801, 1.046, 25.674], [8.927, 7.855, 20.89], [3.682, 4.72, 20.841], [7.72, 5.368, 14.642], [9.856, 2.996, 20.509], [1.84, 2.793, 24.825], [0.8, 8.04, 25.672], [7.785, 9.747, 21.363], [1.366, 9.759, 21.292], [5.274, 8.39, 19.051], [9.883, 9.503, 19.88], [2.613, 2.799, 22.993], [9.049, 6.834, 14.54], [2.153, 6.698, 19.018], [9.865, 1.146, 18.669], [10.278, 8.137, 14.155], [6.0, 1.787, 15.164], [4.784, 4.128, 19.546], [1.605, 2.635, 11.716], [8.615, 9.762, 17.211], [4.202, 1.532, 15.49], [6.43, 4.65, 19.764], [2.977, 9.541, 14.343], [10.171, 9.794, 17.992], [3.221, 3.736, 16.286], [7.877, 8.035, 15.217], [1.188, 4.454, 17.498], [3.918, 10.319, 17.926], [9.965, 6.126, 20.354], [0.185, 0.848, 21.547], [6.777, 9.185, 18.321], [9.896, 2.728, 16.146], [6.243, 9.191, 16.573], [10.102, 6.087, 15.756], [10.288, 9.795, 12.752], [1.88, 9.926, 19.302], [0.174, 2.532, 14.582], [7.554, 6.35, 21.266], [2.64, 5.907, 15.831], [6.979, 2.845, 13.918], [6.328, 0.064, 14.588]]}, "structure_after_r2SCAN": {"cell_angstrom": [10.5, 10.5, 31.0], "elements": "O O Si O Si Si Si O O O O Si O O O O O O O Si O Si O Si O Si Si O O Si O Si O O O O O Si O O Si O Si Si O O Si O O O O Si Si O O O Si O Si O O O O O O O O Si O Si Si O O O O O Hf O O Hf Hf Hf O O Hf O O O O O Hf O O Hf Hf Hf Hf O O O O O Hf O Hf O O O Hf O O O O O O O Hf Hf Hf Hf Hf O Hf Hf O O O O O O Hf O O Hf O O O Hf O O Hf O O O W O O O W W O O O O O W Y O O O O O W O O O Y O W O O O O", "tags": "10101110010010010110101010010010010000111011101000000100111001110110001011212111111121122221121212111121122121122222111111212111111121111221111111111111111111111111111111111", "positions_angstrom": [[3.634, 1.549, 10.234], [4.858, 1.587, 7.795], [5.036, 6.901, 9.683], [4.294, 5.002, 6.873], [0.393, 3.543, 11.54], [3.271, 2.312, 11.634], [4.384, 5.27, 12.206], [9.667, 4.363, 6.278], [8.791, 8.791, 8.421], [3.987, 3.694, 11.996], [9.619, 6.216, 7.941], [8.195, 3.984, 6.898], [4.323, 5.934, 10.737], [8.882, 0.385, 5.326], [7.023, 5.058, 6.542], [10.004, 2.958, 10.343], [2.601, 3.229, 6.062], [3.583, 1.191, 12.752], [7.519, 2.407, 10.68], [2.325, 1.642, 6.162], [5.9, 5.192, 12.801], [7.65, 1.052, 6.172], [1.849, 9.83, 11.886], [9.894, 7.629, 8.677], [4.462, 9.288, 12.086], [5.708, 5.776, 7.13], [1.197, 8.036, 6.402], [9.238, 6.442, 12.662], [0.794, 8.129, 7.999], [0.125, 5.529, 6.847], [5.958, 7.986, 10.463], [8.999, 10.402, 8.427], [2.305, 1.253, 7.766], [3.472, 6.178, 13.172], [0.942, 1.291, 5.42], [7.701, 0.554, 7.724], [5.988, 5.991, 8.718], [3.509, 1.893, 8.672], [6.64, 10.448, 11.052], [6.864, 8.624, 12.989], [6.574, 4.461, 14.081], [0.524, 9.231, 5.549], [6.02, 9.08, 11.682], [3.203, 10.101, 12.67], [10.091, 3.423, 12.999], [8.339, 3.732, 8.495], [6.568, 8.88, 14.709], [3.242, 3.494, 8.682], [4.696, 9.592, 7.238], [5.389, 7.23, 6.468], [7.774, 2.646, 6.119], [4.857, 0.524, 6.537], [4.173, 8.086, 7.146], [8.467, 5.022, 10.696], [3.883, 7.493, 8.64], [3.593, 0.827, 5.553], [8.503, 3.527, 10.056], [5.428, 3.936, 15.14], [9.666, 5.997, 11.194], [1.544, 5.079, 7.507], [6.196, 0.616, 5.639], [8.791, 0.706, 12.452], [5.314, 7.818, 14.786], [9.93, 7.327, 10.285], [0.556, 6.672, 5.781], [9.064, 0.345, 9.966], [0.557, 5.136, 11.279], [10.387, 0.167, 5.906], [2.803, 8.039, 6.285], [2.924, 4.26, 7.277], [7.969, 0.878, 11.106], [10.269, 0.291, 7.517], [5.286, 2.904, 22.235], [8.742, 1.201, 22.737], [6.37, 4.637, 23.694], [6.95, 1.856, 16.445], [2.096, 6.383, 24.671], [1.37, 4.682, 21.6], [0.646, 0.888, 14.12], [1.692, 6.456, 20.92], [3.48, 8.502, 18.741], [3.237, 1.331, 18.989], [7.15, 0.271, 18.959], [8.75, 8.064, 22.754], [9.781, 1.135, 24.448], [7.719, 2.705, 21.007], [2.542, 1.87, 17.11], [6.369, 1.136, 23.701], [8.567, 2.884, 24.795], [3.425, 8.135, 24.632], [7.258, 6.389, 23.076], [0.996, 10.404, 16.579], [3.266, 8.268, 20.796], [2.096, 9.88, 24.674], [4.357, 8.142, 22.784], [7.259, 2.886, 23.076], [1.43, 2.764, 21.337], [8.565, 6.379, 24.791], [5.309, 6.409, 22.288], [8.091, 8.064, 18.871], [9.138, 4.358, 18.445], [0.677, 8.115, 21.553], [9.782, 4.635, 24.436], [0.247, 8.074, 17.676], [2.981, 0.072, 16.166], [3.421, 1.133, 24.622], [0.344, 2.877, 23.732], [1.936, 3.33, 14.558], [7.259, 9.887, 23.079], [8.754, 4.569, 22.654], [2.86, 6.467, 22.768], [8.564, 9.881, 24.801], [0.343, 6.382, 23.735], [0.343, 9.881, 23.744], [6.368, 8.137, 23.702], [1.056, 4.63, 25.508], [4.408, 4.67, 22.845], [4.375, 1.144, 22.807], [8.689, 4.645, 20.386], [8.964, 1.103, 20.612], [3.462, 7.493, 14.697], [1.928, 2.816, 19.397], [9.781, 8.135, 24.444], [1.376, 6.433, 17.13], [3.423, 4.637, 24.62], [2.884, 8.374, 16.629], [3.126, 1.103, 21.012], [2.82, 9.857, 22.829], [4.449, 4.93, 17.858], [4.923, 2.457, 19.103], [10.607, 3.141, 18.249], [5.297, 9.903, 22.221], [1.055, 1.135, 25.518], [9.169, 7.939, 20.745], [3.94, 4.799, 20.688], [7.808, 5.395, 14.57], [10.108, 3.088, 20.384], [2.094, 2.882, 24.669], [1.054, 8.129, 25.516], [8.036, 9.846, 21.208], [1.609, 9.833, 21.156], [5.457, 8.395, 18.86], [10.13, 9.575, 19.753], [2.88, 2.875, 22.845], [9.156, 6.838, 14.495], [2.34, 6.759, 18.9], [9.994, 1.2, 18.567], [10.332, 8.182, 14.072], [6.115, 1.796, 14.98], [5.025, 4.236, 19.368], [1.685, 2.632, 11.639], [8.77, 9.827, 17.067], [4.333, 1.561, 15.367], [6.68, 4.725, 19.591], [3.036, 9.553, 14.238], [10.328, 9.85, 17.86], [3.369, 3.804, 16.214], [7.966, 8.032, 15.145], [1.392, 4.49, 17.387], [4.11, 10.377, 17.781], [10.216, 6.211, 20.218], [0.437, 0.93, 21.414], [6.952, 9.235, 18.158], [10.085, 2.77, 16.041], [6.37, 9.293, 16.405], [10.234, 6.11, 15.693], [10.406, 9.846, 12.697], [2.084, 10.007, 19.155], [0.358, 2.593, 14.478], [7.797, 6.434, 21.107], [2.779, 5.961, 15.772], [7.078, 2.895, 13.755], [6.409, 0.077, 14.377]]}, "run_times": ["melt and quench of 2 cells with the learned potential PET-MAD, 64 runs (173 atoms): 2,105 to 6,368 s each on 4 vCPUs (AMD EPYC, Intel Xeon).", "r²SCAN relaxation, 128 runs (173 atoms): 142 to 796 s each on 16 vCPUs (AMD EPYC, Intel Xeon).", "HSE06 single point, 4 runs (173 atoms): 520 to 941 s each on 16 vCPUs (AMD EPYC, Intel Xeon)."]}